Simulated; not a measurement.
{"formula": "Sr2Pb2HoCu3O8", "space_group": "P4/mmm", "property": "refractive index and optical absorption", "method": {"name": "r²SCAN by independent particles, moved to HSE06's gap, without excitons, local fields, phonons or spin–orbit coupling", "program": "our DFT code", "known_error": "We have no test on magnets or with 4f electrons held in the core, and in our tests on 54 other crystals with direct gaps over 1.2 eV, it missed the refractive index measured below the gap by 3% on average."}, "notes": ["The onsets share the error of HSE06's gap. In our tests on nine magnetic oxides of copper, HSE06's gap was always wider than the measured one, by 1.4 eV on average.", "The remaining notes are on the crystal's structure and ground state.", "A real form can lie above another if it is made at high pressure or temperature. DFT can also misrank two forms, as r²SCAN puts rutile above anatase, and hcp Co above bcc.", "Ho is calculated as trivalent, with its 4f electrons held in the core, so their moment and levels are left out. Its PAW file is pslibrary's, regenerated with an added f projector that was set by agreement with VASP.", "r²SCAN binds monovalent Cu in oxides too weakly against divalent Cu and the metal, by about 0.1 eV for each Cu atom in our test against measurement. So it makes Cu₂O unstable against CuO and Cu, though the real one is stable.", "The ground state's values with spin–orbit coupling are our DFT code's without it, plus the changes that VASP finds in r²SCAN, since our DFT code can't add it with our PAW files that hold 4f electrons in the core.", "r²SCAN can choose the wrong magnetic order, or give one to a crystal that really has none."], "caution": "Some of these results are doubtful; see the notes after them.", "values": {"refractive_index_at_long_wavelengths": 2.44, "electronic_permittivity": 5.96, "refractive_index_at_589_nm": 2.71, "refractive_index_at_589_nm_by_polarisation": {"across c": 2.81, "along c": 2.5}, "birefringence_at_long_wavelengths": 0.181, "birefringence_at_589_nm": 0.315, "abbe_number": null, "onset_of_direct_absorption_at_1_per_μm_eV": 2.26, "onset_above_band_gap_eV": 0.06, "onset_of_direct_absorption_at_10_per_μm_eV": 2.83, "direct_absorption_at_589_nm_per_μm": 0, "efficiency_of_an_ideal_solar_cell_0.5_μm_thick_by_direct_absorption_percent": 15.1}, "structure": {"cell": {"a": 3.797, "c": 15.761}, "sites": [["Sr", "2g", 0, 0, 0.2196], ["Pb", "2h", 0.5, 0.5, 0.3867], ["Ho", "1a", 0, 0, 0], ["Cu", "1b", 0, 0, 0.5], ["Cu", "2h", 0.5, 0.5, 0.102], ["O", "2g", 0, 0, 0.383], ["O", "2h", 0.5, 0.5, 0.2499], ["O", "4i", 0, 0.5, 0.0909]], "relaxed_in": "r²SCAN", "starting_structure": "a calculated one from the Materials Project"}, "ground_state": {"method": "r²SCAN", "program": "our DFT code", "energy_above_hull_meV_per_atom": 15, "magnetic_order_without_4f_moments": "antiferromagnetic"}, "notes_on_the_results": {"notes": ["Every transition is moved up by 1.52 eV, which makes the least direct gap 2.21 eV, as in HSE06. That is also its band gap.", "The transition across r²SCAN's least direct gap is weak: its Kane energy 2|p|²/m is 0.07 eV, as a mean over polarisations (0.00 across c and 0.22 along c). Several states lie at each end, and the Kane energy is summed over those at one end. The first transition at that point whose mean Kane energy is 1 eV or more lies 1.28 eV higher.", "Some polarisation reaches 1 per μm at 2.21 eV, and at 2.54 eV all of them do, a spread of 0.34 eV. By axis, it is first reached at 2.54 eV across c and 2.21 eV along c.", "Up to 9 eV, the mean ε₂, smoothed by 0.1 eV, has peaks of 8.1 at 2.9 eV, 7.5 at 5.2 eV and 4.4 at 8.6 eV.", "The mean index rises by 0.3666 from 656 to 486 nm, for an Abbe number of 4.7, which doesn't count, since the crystal absorbs at or near those wavelengths.", "Sunlight (AM1.5G) offers 10.5 mA/cm² above the band gap of 2.21 eV, of which a film 500 nm thick on a mirror, with no reflection at its front, absorbs 8.6. With only the radiative loss of a perfect absorber with that gap, a film's efficiency would be 15.1%. That is as uncertain as the absorption near the edge.", "The shift exceeds the gap that it corrects, so the strength of the absorption near the edge is uncertain. Where that absorption is strong, the index is uncertain too, even at long wavelengths. In a magnet one shift for all transitions is crude, and those within an ion's own shell, which colour many such crystals, are missing. If p, d or f levels of Pb form a band edge, spin–orbit coupling mixes them, which can brighten a weak or forbidden transition, though not one that parity forbids, and can shrink the spread between polarisations. The 4f electrons of Ho are held in the core, so every transition from or to them is missing, and the real crystal can absorb light below these onsets.", "The remaining notes are on the crystal's structure and ground state.", "Another structure of this formula, one from the Materials Project in space group P2_1/c, lies 8 meV per atom below the crystal.", "The ground state's band edges weren't searched for again with spin–orbit coupling, so its gap with that may be too wide.", "Without a U, the gap in r²SCAN of a compound with moments on an open d shell can be several times too narrow."]}, "run_times": {"this_property": ["Our DFT code, HSE06 single point with band energies (32 atoms, 16 k-points, bands at 5 k-points, spin-polarised): 13 min on 16 vCPUs (AMD EPYC).", "Our DFT code, r²SCAN single point with independent-particle optics (32 atoms, 100 k-points, 50-point k-mesh for the optics, 291 bands, k·p interpolation between the k-points, spin-polarised): 2.2 min on 16 vCPUs (AMD EPYC).", "Our DFT code, r²SCAN single point with independent-particle optics (32 atoms, 100 k-points, 1 k-point for the optics, 72 empty bands, spin-polarised): 38 s on 16 vCPUs (AMD EPYC).", "Together these used 4.3 vCPU-hours."]}}